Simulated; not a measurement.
{"formula": "Na3SbS4", "space_group": "P-42_1c", "property": "the phonon spectrum, its stability, and the vibrational entropy and zero-point energy", "method": {"name": "harmonic phonons, starting from the crystal as relaxed in r²SCAN", "program": "dft", "settings": {"functional": "PBEsol"}, "run_in": "PBEsol", "as_run": ["The crystal was first relaxed again in that method, from 23.34 to 22.64 Å³ per atom.", "The LO–TO splitting is from Born charges and ε∞ found by perturbation theory with PBEsol."], "by_quantity": ["standard entropy: PBEsol, harmonic, at 298 K, on the crystal relaxed again in that", "heat capacity: PBEsol, harmonic, at constant volume, at 298 K, on the crystal relaxed again in that", "highest phonon at Γ without LO–TO splitting: PBEsol, harmonic, on the crystal relaxed again in that"], "in_general": "Force constants come from frozen waves, after relaxing the crystal again if the functional is another, and the LO–TO splitting from Born charges. Anharmonicity is left out, so a structure that heat keeps stable can have imaginary modes. Soft modes depend strongly on the cell, and therefore on the functional. Nine in ten simple crystals' entropies lie within 6% of measured ones (76 tests; CRC Handbook; Robie and Hemingway, 1995). The DFT code gives the forces and Born charges. Our own scripts find the force constants and frequencies at the calculated wavevectors. phonopy interpolates between them, and the scripts sum over its modes."}, "notes": ["Harmonic phonons with PBEsol, by frozen waves at 6 distinct wavevectors, interpolated by phonopy from a superlattice that is at least 14 Å across. The crystal was first relaxed again in that method, from 23.34 to 22.64 Å³ per atom. The LO–TO splitting is from Born charges and ε∞ found by perturbation theory with PBEsol.", "Dispersion: every mode's frequency in cm⁻¹ along three lines from Γ, in the reciprocal axes of the conventional cell, up to the wave that doubles the primitive cell. A point with * is interpolated. At ζ = 0 the modes have the field of a long wave along that line."], "structure": {"cell": {"a": 7.133, "c": 7.34}, "sites": [["Na", "2a", 0, 0, 0], ["Na", "4d", 0, 0.5, 0.0783], ["Sb", "2b", 0, 0, 0.5], ["S", "8e", 0.1702, 0.2104, 0.3191]], "relaxed_in": "r²SCAN", "starting_structure": "a measured one from the Crystallography Open Database"}, "values": {"has_no_imaginary_phonon_by_PBEsol": true, "lowest_optical_phonon_at_Γ_(negative_if_imaginary)_by_PBEsol_in_cm⁻¹": 27, "highest_phonon_at_Γ_without_the_LO_shift_by_PBEsol_in_cm⁻¹": 380, "lowest_phonon_among_the_waves_that_double_the_cell_(negative_if_imaginary)_by_PBEsol_in_cm⁻¹": 21, "most_imaginary_phonon_(negative_or_0_if_there_is_none)_by_PBEsol_in_cm⁻¹": 0, "top_of_the_phonon_spectrum_by_PBEsol_in_cm⁻¹": 387, "mean_phonon_frequency_by_PBEsol_in_cm⁻¹": 165, "ratio_of_the_lowest_phonon_gap's_upper_edge_to_its_lower_(1_if_there_is_no_gap)_by_PBEsol": 1.49, "zero-point_energy_by_PBEsol_in_meV_per_atom": 30.6, "vibrational_entropy_at_298_K_by_PBEsol_in_J/(K·mol_of_atoms)": 36.3, "harmonic_heat_capacity_at_298_K_by_PBEsol_in_J/(K·mol_of_atoms)": 23.3}, "notes_on_the_results": {"notes": ["Structure in PBEsol: {\"group\": \"P-42_1c\", \"cell\": {\"a\": 7.089, \"c\": 7.209}, \"sites\": [[\"Na\", \"2a\", 0, 0, 0], [\"Na\", \"4d\", 0, 0.5, 0.0611], [\"Sb\", \"2b\", 0, 0, 0.5], [\"S\", \"8e\", 0.1755, 0.2084, 0.3138]]} Neighbours: Na1 has 8 S (4 at 2.97 and 4 at 3.37 Å) [NaS₈ triangular dodecahedron]. Na2 has 6 S (2 at 2.88, 2 at 3.00 and 2 at 3.02 Å). Sb has 4 S at 2.35 Å [SbS₄ tetrahedron]. S has 1 Sb at 2.35 Å and 5 Na at 2.88 to 3.37 Å. The shortest Na–Na distance is 3.57 Å and Na–Sb 3.57 Å.", "Stability: no mode is imaginary at the wavevectors that were calculated, and the interpolation finds none between them, though it can miss a weak instability to a uniform strain.", "At Γ the optical modes are at 27 (×2), 59, 63 (×2), 72, 72 (×2), 73, 107 (×2), 108 (×2), 113, 120, 128 (×2), 132, 141 (×2), 142, 146, 152 (×2), 154, 156, 160, 170, 171, 176 (×2), 183, 188, 190 (×2), 202 (×2), 348, 350, 367, 368 (×2), 379 and 380 (×2) cm⁻¹. That is without the field of a longitudinal wave, with which the highest is 387 cm⁻¹. No mode elsewhere is higher.", "On the zone's boundary, where a wave doubles the cell, the lowest mode at each point is 21 cm⁻¹ at Z, 30 cm⁻¹ at X, 34 cm⁻¹ at M, 42 cm⁻¹ at R and 58 cm⁻¹ at A. The softest has 57% of its kinetic energy on Na, 31% on S and 12% on Sb, and moves the atoms mostly perpendicular to c. Na moves furthest.", "Branches, with each element's share of their kinetic energy: 40 from 0 to 233 cm⁻¹ (45% Na, 44% S, 11% Sb); 2 from 348 to 350 cm⁻¹ (100% S); 6 from 367 to 387 cm⁻¹ (75% S, 24% Sb). The widest gap between them spans 115 cm⁻¹. The lowest gap runs from 233 to 348 cm⁻¹, and the frequency of its upper edge is 1.49 times that of its lower edge.", "The mean frequency is 165 cm⁻¹. By element it is 125 for Na, 157 for Sb and 196 for S. At 298 K the root-mean-square displacement along one axis, averaged over all directions, is 0.216 Å for Na, 0.128 Å for Sb and 0.161 Å for S.", "The zero-point energy is 30.6 meV per atom, and the vibrational free energy, with it, is −30 meV per atom at 298 K, −173 at 600 K and −421 at 1000 K. At 298 K the entropy is 36.3 and the heat capacity at constant volume 23.3 J/(K·mol of atoms), which is 93% of 3R. These leave out anharmonicity and thermal expansion.", "Along (ζ, 0, 0), ζ = 0: 0 (×3), 27 (×2), 59, 63, 68, 72, 72, 73, 81, 107, 108, 108, 110, 113, 120, 128, 129, 132, 141 (×2), 142, 146, 152, 153, 154, 156, 160, 170, 171, 176, 177, 183, 188, 190, 202, 202, 233, 348, 350, 367, 368, 379, 380 (×2), 387; ζ = 1/4*: 18, 19, 30, 44, 46, 52, 64, 69, 70, 73, 75, 87, 102, 106, 109, 109, 113, 114, 126, 132, 135, 138, 138, 143, 144, 149, 155, 155, 158, 160, 165, 172, 173, 177, 186, 188, 190, 197, 205, 227, 348, 349, 368, 369, 376, 377, 381, 386; ζ = 1/2: 30 (×2), 38 (×2), 63 (×2), 67 (×2), 72 (×2), 86 (×2), 103 (×2), 107 (×2), 113 (×2), 125 (×2), 137 (×2), 140 (×2), 144 (×2), 156 (×2), 161 (×2), 167 (×2), 175 (×2), 186 (×2), 192 (×2), 215 (×2), 349 (×2), 371 (×2), 372 (×2), 384 (×2).", "Along (ζ, ζ, 0), ζ = 0: as above; ζ = 1/4*: 22, 33, 37, 48, 56, 56, 63, 69, 71, 76, 76, 89, 103, 105, 106, 109, 111, 115, 127, 133, 135, 136, 136, 141, 146, 149, 151, 154, 156, 162, 164, 169, 171, 179, 189, 192, 192, 197, 198, 219, 348, 349, 368, 369, 374, 376, 380, 385; ζ = 1/2: 34 (×2), 54 (×2), 59 (×2), 72 (×2), 79 (×2), 91 (×2), 99 (×2), 109 (×2), 116 (×2), 123 (×2), 135 (×2), 138 (×2), 145 (×2), 151 (×2), 157 (×2), 164 (×2), 185 (×2), 189 (×2), 190 (×2), 197 (×2), 348 (×2), 369 (×2), 373 (×2), 380 (×2).", "Along (0, 0, ζ), ζ = 0: 0 (×3), 27 (×2), 59, 63 (×2), 72 (×2), 73, 82, 107 (×2), 108 (×2), 113, 120, 128 (×2), 132, 141 (×2), 142, 146, 152 (×2), 154, 156, 170, 171, 174, 176 (×2), 188, 190 (×2), 202 (×2), 219, 348, 350, 368 (×2), 379, 380 (×2), 386; ζ = 1/4*: 14 (×2), 31 (×2), 38, 57 (×2), 73 (×2), 74, 74, 91, 102 (×2), 109, 112 (×2), 123, 127, 131 (×2), 137 (×2), 138 (×2), 149, 158 (×2), 163, 168, 170, 172, 175 (×2), 190 (×2), 193, 199 (×2), 215, 348, 349, 369 (×2), 377 (×2), 380, 385; ζ = 1/2: 21 (×2), 32 (×2), 60 (×2), 66 (×2), 66 (×2), 97 (×2), 101 (×2), 111 (×2), 114 (×2), 127 (×2), 134 (×2), 135 (×2), 138 (×2), 165 (×2), 167 (×2), 170 (×2), 170 (×2), 191 (×2), 194 (×2), 204 (×2), 349 (×2), 371 (×2), 373 (×2), 383 (×2)."]}, "run_times": {"this_calculation": ["PBEsol single point, 3 runs (16 atoms): from 7 s (36 k-points) to 14 s (128 k-points) on 4 vCPUs (AMD EPYC), summing to 33 s.", "PBEsol single point, 57 runs: from 8 s (16 atoms, 128 k-points) to 48 s (32 atoms, 64 k-points) on 16 vCPUs, summing to 21 min.", "PBEsol relaxation (16 atoms, 36 k-points, 6 steps): 13 s on 4 vCPUs (AMD EPYC).", "PBEsol single point with band energies, 2 runs (16 atoms, 36 k-points): 8 s (bands at 14 k-points) and 10 s (bands at 24 k-points) on 4 vCPUs (AMD EPYC).", "PBEsol DFPT permittivity and Born charges with their ground state (16 atoms, 48 k-points, further k-points of its own for the field's response): 9 s on 16 vCPUs (Intel Xeon).", "phonopy, phonon spectrum and thermal properties from given force constants (16 atoms): 2 s on 4 vCPUs (AMD EPYC).", "phonopy, phonon dispersion from given force constants (16 atoms): 1 s on 4 vCPUs (AMD EPYC).", "Together these used 5.8 vCPU-hours."]}}